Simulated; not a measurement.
{"formula": "Fe4Pt5Ga", "space_group": "P4/mmm", "property": "Bader charges", "method": {"name": "r²SCAN, with Bader's analysis of the density", "program": "our DFT code", "known_error": "In our tests on over 100 crystals, our DFT code's and VASP's mean charges of an element differed by 0.01 e in the median, and by about 0.3 e at most, in perchlorates, where our DFT code's match a calculation with all the electrons."}, "notes": ["A Bader charge is not an oxidation state: in a salt it's usually smaller, and in an alloy it also counts how the atoms share the space.", "Our own script averages the atoms' charges, and gives any maximum of the density on a bond between two like atoms of a non-metal or metalloid to those atoms.", "Electrons between the atoms, as in an electride, count as an atom's unless the density has a maximum there.", "The values leave out spin–orbit coupling.", "The remaining notes are on the crystal's structure and ground state.", "r²SCAN puts the magnetic metals Cr, Fe and Co too low in energy beside many of their compounds, so one that has been made can seem unstable, most of all where that element is among its competing phases.", "r²SCAN can give a metal moments that are too large, or that the real one lacks, and can choose the wrong order."], "structure": {"cell": {"a": 2.758, "c": 18.483}, "sites": [["Fe", "2g", 0, 0, 0.0998], ["Fe", "2g", 0, 0, 0.2989], ["Pt", "1c", 0.5, 0.5, 0], ["Pt", "2h", 0.5, 0.5, 0.1996], ["Pt", "2h", 0.5, 0.5, 0.4016], ["Ga", "1b", 0, 0, 0.5]], "relaxed_in": "r²SCAN", "starting_structure": "a calculated one from the Alexandria database"}, "values": {"mean_charges_e": {"Fe": 0.78, "Pt": -0.79, "Ga": 0.82}, "mean_basin_volumes_Å3": {"Fe": 10.2, "Pt": 17.9, "Ga": 10.3}}, "ground_state": {"method": "r²SCAN", "program": "our DFT code", "energy_above_hull_meV_per_atom": 30, "magnetic_order": "antiferromagnetic"}, "run_times": {"this_property": ["Our DFT code, r²SCAN single point with Bader charges (20 atoms, 338 k-points, spin-polarised): 62 s on 16 vCPUs (AMD EPYC)."]}}